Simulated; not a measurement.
{"formula": "Tl2Cu(CO3)2", "space_group": "P2_1/c", "property": "band gap and magnetic moments under pressure", "method": {"name": "r²SCAN, from cells of slightly less and more volume with the shape and atoms relaxed, at 0 K", "program": "dft", "known_error": "In our tests of r²SCAN on nine mostly stiff crystals without moments, the gap's dE/d ln V was on average 1.0 eV from the measured one and its dE/dP 7 meV per GPa, though a soft crystal's error per GPa can be many times that, and those tests say nothing of a magnet's slopes."}, "notes": ["The slopes leave out spin–orbit coupling, which can change them.", "The remaining notes are on the crystal's structure and ground state.", "r²SCAN can choose the wrong magnetic order, or give one to a crystal that really has none."], "caution": "Some of these results are doubtful; see the notes after them.", "values": {"gap_slope_with_pressure_meV_per_GPa": -20.3, "gap_slope_with_log_volume_eV": 0.54, "least_direct_gap_slope_with_log_volume_eV": 0.53, "log_moment_slope_with_log_volume": 0.0, "hydrostatic_bulk_modulus_GPa": 26.6}, "structure": {"cell": {"a": 7.56, "b": 9.843, "c": 9.135, "beta": 111.18}, "sites": [["Tl", "4e", 0.119, 0.2048, 0.0161], ["Tl", "4e", 0.2649, 0.6094, 0.3528], ["Cu", "4e", 0.4614, 0.1073, 0.4223], ["C", "4e", 0.1394, 0.5492, 0.908], ["C", "4e", 0.4784, 0.1177, 0.7492], ["O", "4e", 0.0323, 0.0865, 0.6499], ["O", "4e", 0.1902, 0.0659, 0.3644], ["O", "4e", 0.2625, 0.6269, 0.0091], ["O", "4e", 0.438, 0.1723, 0.8587], ["O", "4e", 0.4599, 0.1863, 0.6234], ["O", "4e", 0.4631, 0.0072, 0.2359]], "relaxed_in": "r²SCAN", "starting_structure": "a measured one from the Crystallography Open Database"}, "ground_state": {"method": "r²SCAN", "program": "dft", "energy_above_hull_meV_per_atom": 0, "band_gap_eV": 1.37, "band_gap_with_spin_orbit_eV": 1.36, "magnetic_order": "antiferromagnetic"}, "notes_on_the_results": {"notes": ["With 2% less and more volume (steps of 0.02 in ln V), and the shape and atoms relaxed, in the same magnetic order, the pressure changes by +0.58 and −0.49 GPa, which is a bulk modulus of 26.6 GPa. Each 1% of volume changes a by 0.34%, b by 0.23% and c by 0.39%, and the angles too.", "The r²SCAN gap changes by −9 meV when squeezed and by +12 meV when stretched, so dE/d ln V is 0.54 eV and dE/dP is −20.3 meV per GPa.", "The least direct gap changes by −9 meV when squeezed and by +12 meV when stretched, so its dE/d ln V is 0.53 eV and its dE/dP is −20.0 meV per GPa.", "The integral of the spin density's size, which is 0.10 μB per atom, changes by 0.00% when squeezed and by −0.01% when stretched, so d ln m/d ln V is 0.00.", "A slope of under 1 eV in the volume is within the method's error, so even its sign is unsure.", "The remaining notes are on the crystal's structure and ground state.", "Without a U, the gap in r²SCAN of a compound with moments on an open d shell can be several times too narrow."]}, "run_times": {"this_property": ["r²SCAN relaxation in a fixed cell, 7 runs (44 atoms, 72 k-points, spin-polarised): from 2.0 min (3 steps) to 11 min (6 steps) on 16 vCPUs, summing to 35 min.", "r²SCAN single point with band energies, 3 runs (44 atoms, 72 k-points, bands at 57 k-points, spin-polarised): 1.9 to 2.6 min each on 16 vCPUs, summing to 6.5 min.", "Together these used 11 vCPU-hours."]}}